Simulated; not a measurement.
{"formula": "AuN2Te", "space_group": "P-1", "property": "refractive index and optical absorption", "method": {"name": "r²SCAN with spin–orbit coupling, by independent particles, with the shift that would give HSE06's gap without the coupling, and without excitons, local fields or phonons", "program": "dft", "known_error": "In our tests it missed 15 measured gaps of compounds of Tl, Pb or Bi by 0.4 eV on average, mostly too low, and eight refractive indices were 4% too high."}, "notes": ["Each transition is smeared by 0.1 eV, which limits how well an onset is placed.", "Local fields would lower the index and the absorption most for light polarised perpendicular to its layers. In our tests on four layered semiconductors, that index less the one within the layers was 0.2 to 0.6 too high, so a large birefringence may be half the real one, and a small one many times too small or of the wrong sign.", "The onsets share the error of HSE06's gap. In our tests on 150 semiconductors to which it gave 1 to 4 eV, HSE06 missed the measured gap by 0.3 eV on average, and was up to about 1 eV too narrow in ionic ones.", "The remaining notes are on the crystal's structure and ground state.", "Without spin–orbit coupling, a narrow gap in r²SCAN+rVV10 of a compound of Sb, Te, Hg or Tl can be too wide as well as too narrow.", "With spin–orbit coupling a gap in r²SCAN+rVV10 is usually too narrow, so it needn't be nearer the real one than the gap without."], "caution": "The crystal's structure or ground state is in some doubt; see the notes after the results.", "structure": {"cell": {"a": 3.938, "b": 6.424, "c": 8.273, "alpha": 80.98, "beta": 91.47, "gamma": 93.13}, "sites": [["Au", "1a", 0, 0, 0], ["Au", "1e", 0.5, 0.5, 0], ["N", "2i", -0.1069, 0.3185, 0.399], ["N", "2i", 0.0883, 0.2103, 0.38], ["Te", "2i", 0.4918, 0.7968, 0.1756]], "relaxed_in": "r²SCAN+rVV10", "starting_structure": "a calculated one from the Alexandria database"}, "values": {"refractive_index_at_long_wavelengths": 2.56, "electronic_permittivity": 6.68, "refractive_index_at_589_nm": 2.91, "refractive_index_at_589_nm_by_polarisation": {"at 30° from c": 2.27, "at 17° from a": 3.36, "at 32° from b": 3.01}, "birefringence_at_long_wavelengths": 0.892, "birefringence_at_589_nm": 1.092, "abbe_number": null, "onset_of_direct_absorption_at_1_per_μm_eV": 1.84, "onset_above_band_gap_eV": 0.7, "onset_of_direct_absorption_at_10_per_μm_eV": 1.86, "direct_absorption_at_589_nm_per_μm": 22, "efficiency_of_an_ideal_solar_cell_0.5_μm_thick_by_direct_absorption_percent": 14.1}, "ground_state": {"method": "r²SCAN+rVV10", "program": "dft", "energy_above_hull_meV_per_atom": 64, "magnetic_order": "none"}, "notes_on_the_results": {"notes": ["Every transition is moved up by 0.36 eV, which without the coupling would make the least direct gap 1.93 eV, as in HSE06. The coupling narrows r²SCAN's least direct gap by 0.09 eV, to 1.48 eV, which the shift makes 1.84 eV. It narrows r²SCAN's band gap by 0.33 eV, and the same change turns the 1.47 eV in HSE06 into 1.14 eV.", "Some polarisation reaches 1 per μm at 1.84 eV, and at 2.58 eV all of them do, a spread of 0.74 eV. The first polarisation lies at 3° from a and the last at 27° from c, 89° apart.", "Up to 9 eV, the mean ε₂, smoothed by 0.1 eV, has peaks of 8.3 at 2.0 eV and 6.9 at 5.6 eV.", "Light of 589 nm lies above the direct gap, so the index there is the real part of a complex one, which we haven't tested and which can change fast with the wavelength. The mean index doesn't rise from 656 nm to 486, where it is 3.69 and 2.48, so it has no Abbe number.", "The mean indices, the absorption, its onsets and the efficiency are from n and k averaged over the three principal polarisations, whose permittivities are the eigenvalues of the complex tensor. The electronic permittivity is the mean of those eigenvalues in the static limit, and so needn't be the mean index squared. At 589 nm the three polarisations have indices of 2.27, 2.98 and 3.46, and coefficients 4πk/λ of 0.65, 14 and 53 per μm. The principal polarisations aren't all linear here, so their indices differ from those of linear ones, which give the birefringence. The onsets that are given for single polarisations are for linear ones, which needn't be these. Where the polarisations differ much, a real film or powder can be far from their mean, depending on its grains' size and orientation.", "Sunlight (AM1.5G) offers 43.0 mA/cm² above the band gap of 1.14 eV, of which a film 500 nm thick on a mirror, with no reflection at its front, absorbs 18.6 by direct transitions. With only the radiative loss of a perfect absorber with that gap, a film's efficiency would be 14.1%. With so indirect a gap a real film also absorbs with a phonon's help, as silicon does, and could be far more efficient.", "Without the coupling, by the same functional and shift, absorption would reach 1 per μm at 1.93 eV, which is 0.46 eV above its band gap of 1.47 eV; the spread between polarisations would be 0.83 eV; at 589 nm the absorption would be 27 per μm and the index 3.11; a film's efficiency would be 17.2%.", "The remaining notes are on the crystal's structure and ground state.", "The crystal's relaxation moved far from the starting structure."]}, "run_times": {"this_property": ["r²SCAN single point, 2 runs (8 atoms): 10 s (48 k-points) and 21 s (192 k-points) on 4 vCPUs (AMD EPYC).", "r²SCAN single point with band energies (8 atoms, 48 k-points, bands at 188 k-points): 10 s on 16 vCPUs (AMD EPYC).", "r²SCAN single point with band energies, 2 runs (8 atoms, 48 k-points): 13 s (bands at 67 k-points) and 16 s (bands at 60 k-points) on 4 vCPUs (AMD EPYC).", "HSE06 single point with band energies (8 atoms, 84 k-points, bands at 4 k-points): 21 s on 16 vCPUs (AMD EPYC).", "r²SCAN+SOC single point with band energies (8 atoms, 48 k-points, with a search for the band edges over many further k-points): 10 s on 16 vCPUs (AMD EPYC).", "r²SCAN+SOC single point with independent-particle optics (8 atoms, 128 k-points, 1,024-point k-mesh for the optics, 166 bands): 4.4 min on 16 vCPUs (AMD EPYC).", "r²SCAN single point with independent-particle optics (8 atoms, 128 k-points, 1,024-point k-mesh for the optics, 83 bands): 37 s on 16 vCPUs (AMD EPYC).", "r²SCAN single point with independent-particle optics (8 atoms, 84 k-points, 83 bands, k·p interpolation between the k-points): 46 s on 4 vCPUs (AMD EPYC).", "Together these used 99 vCPU-minutes."]}}